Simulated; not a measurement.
{"formula": "SrFeP2O7", "space_group": "P2_1/c", "property": "altermagnetism and spin splitting", "method": {"name": "r²SCAN+U (U = 2.5 eV on Fe)", "program": "dft", "known_error": "Its classing of a given order agreed with a second analysis for all 137 antiferromagnets in our tests, so it is as sure as the calculated order and structure."}, "notes": ["These values belong to the calculated collinear order, which may well not be the real one, and another order would have others.", "The remaining notes are on the crystal's structure and ground state.", "In our tests on oxides, the gap in r²SCAN with a U missed measured ones by 0.5 eV on average, and was about as often too wide as too narrow.", "r²SCAN+U can choose the wrong magnetic order, or give one to a crystal that really has none."], "structure": {"cell": {"a": 5.378, "b": 8.264, "c": 13.79, "beta": 112.6}, "sites": [["Sr", "4e", 0.0644, 0.161, 0.2782], ["Fe", "4e", 0.4262, 0.1498, 0.6055], ["P", "4e", 0.2056, 0.6995, 0.0188], ["P", "4e", 0.4129, 0.5366, 0.6644], ["O", "4e", 0.0615, 0.1687, 0.4703], ["O", "4e", 0.1985, 0.6839, 0.9078], ["O", "4e", 0.2819, 0.6197, 0.7318], ["O", "4e", 0.2857, 0.0602, 0.7943], ["O", "4e", 0.2865, 0.6144, 0.5489], ["O", "4e", 0.3266, 0.1397, 0.151], ["O", "4e", 0.4322, 0.5976, 0.0977]], "relaxed_in": "r²SCAN+U (U = 2.5 eV on Fe)", "starting_structure": "a measured one from the Crystallography Open Database"}, "values": {"is_altermagnet": false, "largest_spin_moment_within_a_sphere_μB": 3.4, "best_other_order_less_best_altermagnet_meV_per_magnetic_atom": -0.5}, "ground_state": {"method": "r²SCAN+U", "program": "dft", "energy_above_hull_meV_per_atom": 0, "magnetic_order": "antiferromagnetic"}, "notes_on_the_results": {"notes": ["In the calculated order, spins are opposed in all of the Fe–Fe pairs at 4.12 Å and in all at 5.04 Å. The real crystal's pattern can be another.", "It isn't an altermagnet, since an inversion takes one spin's atoms to the other's, which makes the two spins' bands the same at every k-point. Of the orders that were searched, the best altermagnet lies 0.5 meV per Fe higher. That compares the best order of each sort on the structure and k-points of the search's rougher runs, and so leaves out what each gains by relaxing."]}}